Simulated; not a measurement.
{"series": "iPr-amd* + NH3* → HiPr-amd* + NH2* (HiPr-amd is N,N'-diisopropylacetamidine, C8H18N2) (iPr-amd is N,N'-diisopropylacetamidinate, C8H17N2), on the clean faces of conductors", "what_changes": "the face", "about": "These values are gathered from the members' own records, and the series may have further members that aren't given here. A pair of members is compared in the methods that have both. The methods disagree on it if two put it in opposite orders, each by more than any stated margin, and it's otherwise too close to tell if one is within that margin. Signs are counted likewise. A percentage is null where the mean size is within the margin. Agreement between methods doesn't show that they're right.", "quantities": [{"quantity": "the reaction's energy, in eV", "methods_and_checks": ["Plane-wave PAW DFT. rev-vdW-DF2 made the structures and vibrations, from starts that learned potentials proposed, and r²SCAN+rVV10, optB88-vdW and RPBE are single points on those structures. optB88-vdW is close kin to rev-vdW-DF2, so their agreement shows little, and RPBE has no dispersion, so it binds large fragments too weakly. A star marks what is adsorbed. Each fragment is alone in its cell on a clean face, where a film that grows is crowded and rough. Energies are electronic, with no zero-point energy unless they say so. Against 9 binding energies of H, O and small molecules on Ru, Rh and Ir, derived from measurements, the mean absolute error was 0.33 eV (29% of the mean size) in rev-vdW-DF2, 0.49 (43%) in r²SCAN+rVV10, 0.33 (29%) in optB88-vdW and 0.29 (25%) in RPBE. In rev-vdW-DF2, all of them were too strong. RPBE's error is mostly that of NH₃ and two alkanes, which it binds too weakly or not at all. In rev-vdW-DF2, 7 differences between them of over 0.2 eV (0.61 on average) were 25% off, and 100% had the right sign. So rev-vdW-DF2 missed our pass mark (0.2 eV and 25%, with differences under 50% off and 85% right in sign). Trends between faces are barely tested. No measured case had a halogen, a precursor or a large ligand, or was on Mo or a compound."], "members": [{"member": "Co(0001)", "rev-vdW-DF2": 0.29, "r²SCAN+rVV10": 0.48, "optB88-vdW": 0.34, "RPBE": 0.68}, {"member": "Cu(111)", "rev-vdW-DF2": 0.36, "r²SCAN+rVV10": 0.4, "optB88-vdW": 0.34, "RPBE": 0.16}], "agreement": {"margin": 0.05, "all methods but RPBE": {"on_each_member's_sign": {"agree": 2, "disagree": 0}, "on_each_pair's_order": {"agree": 0, "disagree": 1}}, "all methods": {"on_each_member's_sign": {"agree": 2, "disagree": 0}, "on_each_pair's_order": {"agree": 0, "disagree": 1}}, "r²SCAN+rVV10 against rev-vdW-DF2": {"on_each_member's_sign": {"agree": 2, "disagree": 0}, "on_each_pair's_order": {"agree": 0, "disagree": 1}, "mean_difference": 0.115, "mean_absolute_difference_as_percent_of_the_mean_size": 35.4, "mean_absolute_difference_in_changes_between_members_as_percent_of_their_mean_size": 214.3}, "optB88-vdW against rev-vdW-DF2": {"on_each_member's_sign": {"agree": 2, "disagree": 0}, "on_each_pair's_order": {"agree": 0, "disagree": 0, "too_close_to_tell": 1}, "mean_difference": 0.015, "mean_absolute_difference_as_percent_of_the_mean_size": 10.8, "mean_absolute_difference_in_changes_between_members_as_percent_of_their_mean_size": 100.0}, "RPBE against rev-vdW-DF2": {"on_each_member's_sign": {"agree": 2, "disagree": 0}, "on_each_pair's_order": {"agree": 0, "disagree": 1}, "mean_difference": 0.095, "mean_absolute_difference_as_percent_of_the_mean_size": 90.8, "mean_absolute_difference_in_changes_between_members_as_percent_of_their_mean_size": 842.9}}}, {"quantity": "the barrier, as the rise from the reactants to the highest of them, the top and the products, in eV", "methods_and_checks": ["Plane-wave PAW DFT. rev-vdW-DF2 made the structures and vibrations, from starts that learned potentials proposed, and r²SCAN+rVV10, optB88-vdW and RPBE are single points on those structures. optB88-vdW is close kin to rev-vdW-DF2, so their agreement shows little, and RPBE has no dispersion, so it binds large fragments too weakly. A star marks what is adsorbed. Each fragment is alone in its cell on a clean face, where a film that grows is crowded and rough. Energies are electronic, with no zero-point energy unless they say so. Against 15 barriers of small molecules on Ru, Rh, Ir and NiAl, derived from measurements (three are those of functionals that match molecular beams, one of them RPBE), the mean absolute error was 0.41 eV (46% of the mean size) in rev-vdW-DF2, 0.50 (55%) in r²SCAN+rVV10, 0.35 (39%) in optB88-vdW and 0.16 (18%) in RPBE. On average rev-vdW-DF2 put the 7 from the gas 0.56 eV (77%) too low, the 5 splittings on the surface 0.29 eV (31%) too low and the 3 recombinations 0.28 eV (22%) too high. In rev-vdW-DF2, 29 differences between them of over 0.2 eV (0.87 on average) were 58% off, and 86% had the right sign. So rev-vdW-DF2 missed our pass mark (0.2 eV and 25%, with differences under 50% off and 85% right in sign). RPBE met it. Trends between faces are barely tested. No measured case had a halogen, a precursor or a large ligand, or was on Mo or a silicide."], "members": [{"member": "Co(0001)", "rev-vdW-DF2": 1.03, "r²SCAN+rVV10": 1.04, "optB88-vdW": 1.08, "RPBE": 1.38}, {"member": "Cu(111)", "rev-vdW-DF2": 0.81, "r²SCAN+rVV10": 0.87, "optB88-vdW": 0.79, "RPBE": 0.92}], "agreement": {"margin": 0.05, "all methods but RPBE": {"on_each_member's_sign": {"agree": 2, "disagree": 0}, "on_each_pair's_order": {"agree": 1, "disagree": 0}}, "all methods": {"on_each_member's_sign": {"agree": 2, "disagree": 0}, "on_each_pair's_order": {"agree": 1, "disagree": 0}}, "r²SCAN+rVV10 against rev-vdW-DF2": {"on_each_member's_sign": {"agree": 2, "disagree": 0}, "on_each_pair's_order": {"agree": 1, "disagree": 0}, "mean_difference": 0.035, "mean_absolute_difference_as_percent_of_the_mean_size": 3.8, "mean_absolute_difference_in_changes_between_members_as_percent_of_their_mean_size": 22.7}, "optB88-vdW against rev-vdW-DF2": {"on_each_member's_sign": {"agree": 2, "disagree": 0}, "on_each_pair's_order": {"agree": 1, "disagree": 0}, "mean_difference": 0.015, "mean_absolute_difference_as_percent_of_the_mean_size": 3.8, "mean_absolute_difference_in_changes_between_members_as_percent_of_their_mean_size": 31.8}, "RPBE against rev-vdW-DF2": {"on_each_member's_sign": {"agree": 2, "disagree": 0}, "on_each_pair's_order": {"agree": 1, "disagree": 0}, "mean_difference": 0.23, "mean_absolute_difference_as_percent_of_the_mean_size": 25.0, "mean_absolute_difference_in_changes_between_members_as_percent_of_their_mean_size": 109.1}}}]}